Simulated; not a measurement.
{"formula": "KAgYBr6", "space_group": "C2", "property": "orbital make-up of the electronic states", "method": {"name": "r²SCAN+rVV10, with Löwdin's projections of the states", "program": "our DFT code", "known_error": "In our tests on 61 crystals, our DFT code and VASP agreed within 0.05 eV on a centre and 1 point on a share nine times in ten, but another choice of orbitals often changes a share by 10 to 60% of itself, and typically moves a centre by 0.1 eV, or by 0.3 for an early metal's d and 0.7 for a metal's p."}, "notes": ["Our DFT code projects the states on free atoms' orbitals, made orthogonal by Löwdin's method, and our own script averages over energy, so counts and shares are approximate.", "A shell's centre is the mean energy of the middle 80% of its filled states, over all its element's atoms, and its marks are the means around their 10% and 90% points. Its count includes its share of the bonds, so a formally empty shell has one too.", "Energies are from the valence-band top, and states are counted down to −12 eV, or −17 for K 3p, Y 4d and Br 4p. A shell may have gaps between its marks, so its centre is a mean and needn't be a level. Weight in a distant band can pull a mark far out, and the centre too.", "The shares of the highest filled and the lowest empty state are means over any states that are degenerate with them. Those within 0.3 eV can differ, since a flatter band nearby can outweigh that state.", "The rest of the states lies in shells that aren't named, such as most elements' outer s, or in no orbital, as between the atoms. Most metals' empty p shells aren't projected on, so their neighbours' counts and shares take in part of that weight.", "The d shell of Y is wide enough to take in part of the neighbours' states, so its weight in the filled states can be too high.", "These states are calculated without spin–orbit coupling, which would split Br 4p.", "The remaining notes are on the crystal's structure and ground state.", "Without a U, the gap in r²SCAN+rVV10 of a compound with moments on an open d shell can be several times too narrow.", "r²SCAN+rVV10 can choose the wrong magnetic order, or give one to a crystal that really has none."], "values": {"filled_shells": {"K 3p": {"electrons_per_atom": 6.0, "centre_eV": -12.24, "lower_mark_eV": -12.3, "upper_mark_eV": -12.2}, "Ag 4d": {"electrons_per_atom": 9.6, "centre_eV": -3.21, "lower_mark_eV": -4.2, "upper_mark_eV": -1.2}, "Y 4d": {"electrons_per_atom": 1.7, "centre_eV": null, "lower_mark_eV": null, "upper_mark_eV": -1.2}, "Br 4p": {"electrons_per_atom": 5.5, "centre_eV": -1.69, "lower_mark_eV": -3.3, "upper_mark_eV": -0.6}}, "shares_within_0.3_eV_of_the_valence_band_top_percent": {"Br 4p": 78, "Ag 4d": 20, "Y 4d": 1, "the rest": 1}, "shares_within_0.3_eV_of_the_conduction_band_bottom_percent": {"Br 4p": 68, "Ag 4d": 29, "Y 4d": 1, "the rest": 2}, "shares_of_the_highest_filled_state_percent": {"Br 4p": 77, "Ag 4d": 20, "Y 4d": 1, "the rest": 1}, "shares_of_the_lowest_empty_state_percent": {"Br 4p": 67, "Ag 4d": 30, "Y 4d": 1, "the rest": 3}}, "structure": {"cell": {"a": 7.454, "b": 11.746, "c": 6.976, "beta": 94.93}, "sites": [["K", "2a", 0, 0, 0], ["Ag", "2b", 0, 0.3199, 0.5], ["Y", "2b", 0, 0.6664, 0.5], ["Br", "4c", 0.1208, 0.4802, 0.7375], ["Br", "4c", 0.1845, 0.804, 0.7602], ["Br", "4c", 0.187, 0.1655, 0.7034]], "relaxed_in": "r²SCAN+rVV10", "starting_structure": "a calculated one from the Alexandria database"}, "ground_state": {"method": "r²SCAN+rVV10", "program": "our DFT code", "energy_above_hull_meV_per_atom": 53, "magnetic_order": "antiferromagnetic"}, "notes_on_the_results": {"notes": ["Part of Y 4d lies far down, among the s bands, which pull its lower mark down to −13.3 eV, and can pull its centre too, which comes out at −3.20 eV, so neither is given as a value.", "The highest energy at which K 3p holds most of the states is −12.20 eV, and the next band begins 7.55 eV above that."]}, "run_times": {"this_property": ["Our DFT code, r²SCAN+rVV10 single point with density of states (18 atoms, 60 k-points, 320-point k-mesh for the density of states, spin-polarised): 4.0 min on 16 vCPUs (Intel Xeon)."]}}